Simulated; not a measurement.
{"formula": "ThScCBi", "space_group": "P4/nmm", "property": "relaxed structure and formation energy", "method": {"name": "r²SCAN", "program": "our DFT code", "known_error": "On compounds other than oxides and halides in our tests, it missed measured formation enthalpies by 0.06 eV per atom and volumes by 1.6% on average. Its competing phases and elements may have used any of our builds. Put on one zero, their energies agreed within 0.13 meV per atom in nine of ten, but about one magnetic run in fifty ended in another state."}, "notes": ["A learned potential took the relaxation's first steps, and DFT finished it. No distortion of lower symmetry was looked for, except any that an order of spins or orbitals brings, so the crystal may be unstable against one.", "The values with spin–orbit coupling rest on a further run, with no atom moved. All the others leave it out. In our tests on ThN and ThTe, the coupling raised the formation energy by 0.01 eV per atom in our DFT code, but by 0.06 and 0.03 in VASP.", "The hull is built from a list of measured and predicted phases of these elements, in the same method. Most of those were relaxed by a learned potential and then loosely by DFT, which in a few left the potential's cell as it was.", "In our tests the cohesive energies of 22 transition metals missed by 0.4 eV per atom on average, and a compound carries its elements' errors in proportion.", "In our tests the cohesive energies of Th to Cm missed by up to 1 eV per atom.", "Without spin–orbit coupling, which lowers free atoms of Tl, Pb, Bi and Po, the cohesive energy is too high.", "The states at the Fermi level are averaged over about 0.1 eV.", "Our list of phases has no other structure of this formula, so none was compared.", "Thorium has no stable isotope, so this crystal is radioactive."], "structure": {"origin_choice": 2, "cell": {"a": 4.526, "c": 9.465}, "sites": [["Th", "2c", 0.25, 0.25, 0.3104], ["Sc", "2a", 0.75, 0.25, 0], ["C", "2c", 0.25, 0.25, 0.0714], ["Bi", "2c", 0.25, 0.25, 0.6885]], "relaxed_in": "r²SCAN", "before_relaxation": {"source": "a calculated one, made by putting other elements into a structure from the Materials Project or the Crystallography Open Database and relaxing it with the learned potential PET-OMat", "space_group": "P4/nmm", "origin_choice": 2, "cell": {"a": 4.549, "c": 9.232}, "sites": [["Th", "2c", 0.25, 0.25, 0.3155], ["Sc", "2a", 0.75, 0.25, 0], ["C", "2c", 0.25, 0.25, 0.0698], ["Bi", "2c", 0.25, 0.25, 0.7019]]}}, "values": {"formation_energy_eV_per_atom": -0.683, "energy_above_hull_meV_per_atom": 40, "cohesive_energy_eV_per_atom": 5.65, "band_gap_eV": 0.0, "states_at_fermi_level_per_eV_per_atom": 0.25, "unenhanced_sommerfeld_coefficient_mJ_per_K2_per_mol_of_atoms": 0.6, "density_g_per_cm3": 8.53, "volume_Å3_per_atom": 24.24, "magnetic_order": "none", "formation_energy_with_spin_orbit_eV_per_atom": -0.677, "band_gap_with_spin_orbit_eV": 0.0, "states_at_fermi_level_with_spin_orbit_per_eV_per_atom": 0.26, "dimensions_of_bonding": 3, "is_polar": false, "nearest_neighbours_Å": {"Th–C": 2.26, "Sc–C": 2.36, "Th–Bi": 3.2}, "neighbours": {"Th": "1 C at 2.26 Å, 5 Bi (4 at 3.20 and 1 at 3.58 Å) and 4 Sc at 3.71 Å", "Sc": "4 C at 2.36 Å, 4 Sc at 3.20 Å, 4 Th at 3.71 Å and 4 Bi at 3.72 Å", "C": "1 Th at 2.26 Å and 4 Sc at 2.36 Å [CThSc₄ square pyramid]", "Bi": "5 Th (4 at 3.20 and 1 at 3.58 Å) and 4 Sc at 3.72 Å"}, "lowest_mixture_of_other_formulas": [{"formula": "Th2Sc2CBi2", "space_group": "I4/mmm", "share_of_atoms": 0.438, "formation_energy_eV_per_atom": -0.769, "structure_is_from": "Alexandria"}, {"formula": "Th2C2Bi", "space_group": "C2/c", "share_of_atoms": 0.312, "formation_energy_eV_per_atom": -0.615, "structure_is_from": "Alexandria"}, {"formula": "Sc2CBi", "space_group": "P6_3/mmc", "share_of_atoms": 0.25, "formation_energy_eV_per_atom": -0.779, "structure_is_from": "OQMD"}], "energy_above_that_mixture_meV_per_atom": 40}, "notes_on_the_results": {"notes": ["Through its 4 C, Sc shares edges with 4 Sc, and corners with 4 Sc (Sc–C–Sc 147°). That count leaves out Th and Bi.", "The formation energy is relative to fcc Th, hcp Sc (ferromagnetic in r²SCAN, unlike the real metal; the moments lower that metal by about 40 meV per Sc atom), graphite and rhombohedral Bi.", "No lower state came from starting with parallel spins.", "Its electrons could fill whole bands, but these overlap the next by at least 0.89 eV."]}, "run_times": {"relaxation_and_ground_state": ["The learned potential PET-MAD, first guess at the structure, which DFT may not use (8 atoms): 16 s on 4 vCPUs (AMD EPYC).", "Our DFT code, r²SCAN single point, 5 runs (8 atoms): from 10 s (192 k-points, light settings) to 33 s (486 k-points) on 4 vCPUs (Intel Xeon), summing to 1.8 min.", "Our DFT code, r²SCAN relaxation (8 atoms, 192 k-points, 6 steps): 18 s on 4 vCPUs (AMD EPYC).", "Our DFT code, r²SCAN single point with band energies (8 atoms, 216 k-points, bands at 121 k-points): 30 s on 4 vCPUs (Intel Xeon).", "Our DFT code, r²SCAN single point with density of states (8 atoms, 147 k-points, 1,176-point k-mesh for the density of states): 22 s on 4 vCPUs (Intel Xeon).", "Our DFT code, r²SCAN+SOC single point with density of states (8 atoms, 147 k-points, 1,176-point k-mesh for the density of states): 28 s on 16 vCPUs (Intel Xeon).", "Together these used 20 vCPU-minutes."]}}